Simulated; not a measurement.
{"formula": "Ni2Pt8Ge", "space_group": "C2/m", "property": "relaxed structure and formation energy", "method": {"name": "r²SCAN", "program": "our DFT code", "known_error": "On magnetic metals in our tests, it missed measured formation enthalpies by 0.08 eV per atom and volumes by 2% on average. Its competing phases and elements may have used any of our builds. Put on one zero, their energies agreed within 0.13 meV per atom in nine of ten, but about one magnetic run in fifty ended in another state."}, "notes": ["A learned potential took the relaxation's first steps, and DFT finished it. No distortion of lower symmetry was looked for, except any that an order of spins or orbitals brings, so the crystal may be unstable against one.", "The values with spin–orbit coupling rest on a further run, with no atom moved and the spins started along c. All the others leave it out. In our tests on six compounds, our DFT code and VASP differed by 0.01 eV per atom on average in the coupling's effect on the formation energy.", "The hull is built from a list of measured and predicted phases of these elements, in the same method. Most of those were relaxed by a learned potential and then loosely by DFT, which in a few left the potential's cell as it was.", "In our tests the cohesive energies of 22 transition metals missed by 0.4 eV per atom on average, and a compound carries its elements' errors in proportion.", "The states at the Fermi level are averaged over about 0.1 eV.", "A label such as Pt1 counts that element's sites, in the structure's order.", "The formation energy is relative to ferromagnetic fcc Ni, fcc Pt and diamond Ge.", "Our list of phases has no other structure of this formula, so none was compared.", "r²SCAN can give a metal moments that are too large, or that the real one lacks, and can choose the wrong order."], "structure": {"cell": {"a": 13.884, "b": 3.949, "c": 6.032, "beta": 103.44}, "sites": [["Ni", "4i", 0.2779, 0, 0.3551], ["Pt", "4i", 0.0959, 0, 0.4625], ["Pt", "4i", 0.1772, 0, 0.9283], ["Pt", "4i", 0.3456, 0, 0.78], ["Pt", "4i", 0.4595, 0, 0.2545], ["Ge", "2a", 0, 0, 0]], "relaxed_in": "r²SCAN", "before_relaxation": {"source": "a calculated one from the Alexandria database", "space_group": "C2/m", "cell": {"a": 13.9, "b": 4.001, "c": 6.104, "beta": 104.67}, "sites": [["Ni", "4i", 0.2771, 0, 0.36], ["Pt", "4i", 0.0968, 0, 0.4545], ["Pt", "4i", 0.1783, 0, 0.9233], ["Pt", "4i", 0.3514, 0, 0.7923], ["Pt", "4i", 0.456, 0, 0.2645], ["Ge", "2a", 0, 0, 0]]}}, "values": {"formation_energy_eV_per_atom": -0.107, "energy_above_hull_meV_per_atom": 83, "cohesive_energy_eV_per_atom": 5.44, "band_gap_eV": 0.0, "states_at_fermi_level_per_eV_per_atom": 0.74, "unenhanced_sommerfeld_coefficient_mJ_per_K2_per_mol_of_atoms": 1.74, "density_g_per_cm3": 18.07, "volume_Å3_per_atom": 14.62, "magnetic_order": "ferromagnetic", "kind_of_order_is_decided_in_this_method": true, "net_moment_μB_per_formula_unit": 3.62, "formation_energy_with_spin_orbit_eV_per_atom": -0.09, "band_gap_with_spin_orbit_eV": 0.0, "states_at_fermi_level_with_spin_orbit_per_eV_per_atom": 0.76, "dimensions_of_bonding": 3, "is_polar": false, "nearest_neighbours_Å": {"Ni–Pt": 2.52, "Pt–Ge": 2.6, "Pt–Pt": 2.69}, "neighbours": {"Ni": "10 Pt at 2.52 to 2.78 Å and 2 Ni at 2.86 Å [cuboctahedron]", "Pt1": "8 Pt at 2.69 to 2.83 Å, 3 Ni (2 at 2.70 and 1 at 2.75 Å) and 1 Ge at 2.80 Å [cuboctahedron]", "Pt2": "1 Ge at 2.60 Å, 3 Ni (1 at 2.63 and 2 at 2.78 Å) and 8 Pt at 2.69 to 2.81 Å [cuboctahedron]", "Pt3": "3 Ni (1 at 2.52 and 2 at 2.62 Å), 7 Pt at 2.69 to 2.93 Å and 2 Ge at 2.99 Å [cuboctahedron]", "Pt4": "2 Ge at 2.64 Å, 1 Ni at 2.73 Å and 9 Pt at 2.76 to 2.93 Å [cuboctahedron]", "Ge": "12 Pt at 2.60 to 2.99 Å [cuboctahedron]"}, "shortest_distances_of_other_pairs_Å": {"Ge–Ge": 3.95, "Ni–Ge": 3.95}, "lowest_mixture_of_other_formulas": [{"formula": "Ni2Pt7", "space_group": "P-31m", "share_of_atoms": 0.545, "formation_energy_eV_per_atom": -0.093, "structure_is_from": "Alexandria"}, {"formula": "Pt2Ge", "space_group": "I4/mmm", "share_of_atoms": 0.273, "formation_energy_eV_per_atom": -0.428, "structure_is_by_analogy": true}, {"formula": "NiPt2", "space_group": "I4/mmm", "share_of_atoms": 0.182, "formation_energy_eV_per_atom": -0.125, "structure_is_from": "Alexandria"}], "energy_above_that_mixture_meV_per_atom": 83}, "run_times": {"relaxation_and_ground_state": ["The learned potential PET-OMat, first guess at the structure, which DFT may not use (11 atoms): 15 s on 4 vCPUs (AMD EPYC).", "Our DFT code, r²SCAN single point, 2 runs (11 atoms): 33 s (72 k-points, spin-polarised) and 36 s (200 k-points, light settings) on 4 vCPUs (Intel Xeon).", "Our DFT code, r²SCAN single point, 22 runs (spin-polarised): from 13 s (11 atoms, 200 k-points, light settings) to 3.4 min (44 atoms, 160 k-points) on 16 vCPUs, summing to 17 min.", "Our DFT code, r²SCAN relaxation, 5 runs (spin-polarised): from 44 s (11 atoms, 240 k-points, 6 steps) to 3.3 min (11 atoms, 640 k-points, 4 steps) on 16 vCPUs (Intel Xeon), summing to 10 min.", "Our DFT code, r²SCAN single point with band energies (11 atoms, 640 k-points, bands at 372 k-points, spin-polarised): 71 s on 16 vCPUs (Intel Xeon).", "Our DFT code, r²SCAN single point with density of states (11 atoms, 135 k-points, 1,080-point k-mesh for the density of states, spin-polarised): 20 s on 16 vCPUs (Intel Xeon).", "Our DFT code, r²SCAN+SOC single point with density of states (11 atoms, 135 k-points, 1,080-point k-mesh for the density of states): 2.0 min on 16 vCPUs (Intel Xeon).", "Together these used 8.3 vCPU-hours."]}}